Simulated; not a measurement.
{"formula": "Ge0.625Cd0.375Se", "space_group": "Pnma", "property": "random alloy", "of": {"alloy": "Ge1-xCdxSe", "x": 0.375}, "method": {"name": "r²SCAN+rVV10 on a special quasirandom cell of 80 atoms, at 0 K and without the entropy of mixing; the gap is HSE06's without spin–orbit coupling, self-consistent on one k-point, plus what a dense mesh adds in the end members, and with degenerate band edges averaged", "program": "The DFT code, and icet 4.0 for the arrangement", "known_error": "In our tests on 150 semiconductors to which it gave 1 to 4 eV, HSE06 missed the measured gap by 0.3 eV on average, and was up to about 1 eV too narrow in ionic ones."}, "notes": ["The gap with spin–orbit coupling is HSE06's, less the 0.04 eV that the coupling takes from the end members' gaps in r²SCAN+rVV10, in proportion.", "The distances are means over each shared site's 3 nearest atoms in the structure that is given, and leave out any bond that the cell has formed since.", "The formation energy is relative to hcp Cd, diamond Ge and trigonal Se.", "Coordinates of k are in the reciprocal axes of the conventional cell."], "caution": "Some of these results are doubtful; see the notes after them.", "values": {"band_gap_eV": 1.6, "band_gap_with_spin_orbit_eV": 1.56, "gap_type": null, "bowing_at_this_x_eV": null, "end_members_gaps_in_this_structure_eV": {"GeSe": 1.36}, "mixing_energy_meV_per_atom": 64.5, "interaction_parameter_eV_per_shared_site": 0.55, "formation_energy_eV_per_atom": -0.3, "density_g_per_cm3": 5.5, "volume_Å3_per_atom": 25.13, "volume_above_vegards_law_percent": -1.8, "mean_lengths_of_the_given_structures_bonds_Å": {"Ge–Se": 2.53, "Cd–Se": 2.74}}, "structure": {"cell": {"a": 10.916, "b": 3.874, "c": 4.769}, "sites": [[{"Ge": 0.625, "Cd": 0.375}, "4c", 0.136, 0.25, 0.083], ["Se", "4c", 0.3558, 0.25, 0.9184]], "relaxed_in": "r²SCAN+rVV10", "starting_structure": "one between the relaxed GeSe and CdSe, both begun in the structure of GeSe, which is a measured one from the Crystallography Open Database"}, "ground_state": {"method": "r²SCAN+rVV10", "program": "dft", "energy_above_hull_meV_per_atom": 123}, "notes_on_the_results": {"notes": ["The cell didn't keep the structure that is given, since its atoms moved up to 3.0 Å from their sites and it was strained by 4%, so its values are those of a distorted form.", "The valence top has only 37% of its weight at Γ and the conduction bottom has only 15% of its weight near k = (0, 0, 0.32), unlike an end member's, so the gap counts as neither direct nor indirect. It may be narrower in a larger cell.", "The bowing has no value, since the end members' structures differ too much. Taken as they stand, the gaps would give 2.57 eV.", "That figure is of the gap from Γ to near k = (0, 0, 0.32), which is 1.79 eV in GeSe and 2.89 in CdSe.", "In the form that it relaxes to, CdSe has a gap of 1.60 eV.", "CdSe keeps this space group, but differs much from GeSe in its atoms' places or its cell's shape, and the mixing energy and Vegard's law are taken from that form.", "Among measured and predicted phases the hull is of GeSe (R-3m) and CdSe (P6_3mc), and lies 59 meV per atom below those end members.", "The structure is the supercell's average, in GeSe's symmetry, and the atoms lie up to 2.99 Å from its sites. A learned potential took the relaxation's first steps, and DFT finished it.", "The GeSe on the hull lies 29 meV per atom below a measured form, which is in space group Pnma (COD 1528768)."]}, "run_times": {"this_property": ["r²SCAN+rVV10 single point (8 atoms, 50 k-points, spin-polarised): 8 s on 4 vCPUs (AMD EPYC 9R45).", "r²SCAN+rVV10 relaxation, 2 runs (8 atoms, 9 steps): 18 s (50 k-points) and 29 s (210 k-points) on 4 vCPUs.", "r²SCAN+rVV10 single point with band energies, 2 runs (8 atoms, 60 k-points): 6 s (bands at 11 k-points) and 15 s (bands at 84 k-points) on 4 vCPUs (Intel Xeon).", "The learned potential PET-MAD, first guess at the structure, which DFT may not use (8 atoms): 16 s on 4 vCPUs (Intel Xeon).", "r²SCAN+rVV10 single point, 8 runs (8 atoms): from 14 s (196 k-points, light settings) to 35 s (196 k-points, spin-polarised, light settings) on 4 vCPUs (Intel Xeon), summing to 3.0 min.", "r²SCAN+rVV10 relaxation, 4 runs: from 8 s (8 atoms, 96 k-points, 10 steps) to 6.4 min (80 atoms, 2×2×2 k-mesh, 8 steps) on 16 vCPUs, summing to 6.9 min.", "r²SCAN+rVV10 relaxation, 3 runs (8 atoms): from 15 s (36 k-points, 2 steps) to 62 s (64 k-points, 17 steps) on 4 vCPUs (Intel Xeon), summing to 1.8 min.", "r²SCAN+rVV10 single point with band energies, 2 runs: 18 s (8 atoms, 54 k-points, bands at 84 k-points) and 36 s (80 atoms, 1 k-point, bands at 2 k-points) on 16 vCPUs (Intel Xeon).", "r²SCAN+rVV10 single point with band energies, 3 runs (8 atoms, bands at 4 k-points): from 12 s (10 k-points) to 15 s (54 k-points) on 4 vCPUs (Intel Xeon), summing to 40 s.", "The learned potential PET-MAD, relaxations of the shaken end members, with the choice of their supercell (80 atoms): 66 s on 4 vCPUs (AMD EPYC).", "HSE06 single point with band energies, 4 runs (8 atoms, bands at 4 k-points): from 16 s to 74 s (both of those: 108 k-points) on 16 vCPUs, summing to 2.8 min.", "icet and the learned potential PET-MAD, search for a special quasirandom structure, and its relaxation to start DFT from (80 atoms): 2.3 min on 4 vCPUs (AMD EPYC).", "r²SCAN+rVV10 relaxation, unconverged (80 atoms, 2×2×2 k-mesh, 15 steps): 12 min on 16 vCPUs (Intel Xeon).", "r²SCAN+rVV10+SOC single point with band energies, 2 runs (8 atoms, 10 k-points, bands at 4 k-points): 26 to 36 s each on 4 vCPUs (Intel Xeon).", "HSE06 single point with unfolded bands (80 atoms, 1 k-point, bands at 2 k-points): 38 min on 32 vCPUs (Intel Xeon).", "Together these used 27 vCPU-hours.", "Its runs, timed or not, include those on its pure end members."]}}